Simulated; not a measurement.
{"formula": "Pd8In2Sn", "space_group": "Immm", "property": "plasma frequency and Fermi velocity", "method": {"name": "r²SCAN", "program": "The DFT code and BoltzTraP2 26.3.1", "known_error": "In our tests on 28 metals, its plasma frequencies missed the measured ones by 13% in the median and were mostly too high, most of all in the magnets Fe and FeSn, at 1.7 and 2.6 times the measured."}, "notes": ["BoltzTraP2 interpolated the bands from 4063 irreducible k-points. The sums over the Fermi surface are at 300 K, without spin–orbit coupling. The plasma frequency is Drude's, unscreened. All electrons are taken to have one mean free path λ, which isn't calculated. Correlations that make electrons heavier are left out."], "values": {"plasma_frequency_eV": 5.5, "rms_fermi_velocity_1e5_m_per_s": 7.94, "resistivity_times_mean_free_path_1e-16_ohm_m2": 13.2, "lowest_plasma_frequency_eV": 5.14, "highest_plasma_frequency_eV": 6.13, "resistivity_times_mean_free_path_along_best_axis_1e-16_ohm_m2": 10.9, "resistivity_times_mean_free_path_along_worst_axis_1e-16_ohm_m2": 14.7}, "structure": {"cell": {"a": 4.102, "b": 7.428, "c": 12.226}, "sites": [["Pd", "4g", 0, 0.2584, 0], ["Pd", "4i", 0, 0, 0.166], ["Pd", "8l", 0, 0.2462, 0.3364], ["In", "4j", 0.5, 0, 0.3335], ["Sn", "2b", 0, 0.5, 0.5]], "relaxed_in": "r²SCAN", "starting_structure": "a calculated one from the Alexandria database"}, "ground_state": {"method": "r²SCAN", "program": "dft", "energy_above_hull_meV_per_atom": 58, "magnetic_order": "none"}, "notes_on_the_results": {"notes": ["The plasma frequency is 6.13 eV along b, 5.18 along a and 5.14 along c, with a root mean square of 5.50. On their own k-mesh, these sums have 0.31 states per eV and atom at the Fermi level.", "The resistivity times λ is 10.9 × 10⁻¹⁶ Ω m² along b, 14.6 along a and 14.7 along c, with a harmonic mean of 13.2."]}, "run_times": {"this_property": ["r²SCAN single point with band energies, 14 runs (11 atoms, 240 k-points): from 8 s (bands at 77 k-points) to 57 s (bands at 813 k-points) on 16 vCPUs (Intel Xeon), summing to 8.1 min.", "BoltzTraP2, band interpolation and Boltzmann transport, 4 runs (11 atoms, 6 bands): from 9 s (485 irreducible k-points) to 19 s (1,319 irreducible k-points) on 4 vCPUs (AMD EPYC), summing to 51 s.", "BoltzTraP2, band interpolation and Boltzmann transport (11 atoms, 6 bands, 4,063 irreducible k-points): 50 s on 32 vCPUs (AMD EPYC).", "Together these used 2.7 vCPU-hours."]}}